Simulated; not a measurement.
{"material": "amorphous Hf₈₆Y₁₄ oxide", "family": "amorphous high-κ oxides", "design": {"base": "Hf", "second": "Y", "second_percent": 14, "third": null, "third_percent": 0, "fourth": null, "fourth_percent": 0, "nitrogen": 0}, "nominal_atomic_percent": {"Hf": 29.35, "O": 65.87, "Y": 4.78}, "method": "One cell of this glass, which learned potentials quenched from the melt and DFT then relaxed. One cell's values scatter about the glass's. Springs kept the hot anions from pairing. So fast a quench leaves more disorder than a real glass has, and the composition may really crystallise or unmix. VASP then calculated the cells in r²SCAN+rVV10 at one k-point, without spin. A cell counts as relaxed if no force is over 0.15 eV/Å. A learned potential proposes how the ions follow a strain or a field, and directions in which it slides are pinned. That can leave one cell's modulus a fifth too high. The moduli are Voigt's averages, an upper bound. Neighbours are counted within 1.32 times the cation's usual distance to its three nearest anions, and their means are over the cations. The mean bond length averages each kind of bond's median. The formation energy is from the elements' crystals and molecules, whose runs had their own cutoff and k-meshes, with no correction. The electrons' responses are plain r²SCAN's. The spectrum is of independent electrons on a finer mesh, with the empty bands raised by HSE06's shift. Tauc's line is fitted where α is 30,000 to 200,000 per cm, and no gap is given where it ends well below the cells' lowest transitions. The index is at 633 nm, from ε∞ in a finite field, with that spectrum's dispersion.", "check_against_measurements": {"summary": "Against measurements on dense films and bulk glasses of oxides and oxynitrides, this method's mean error, and its root-mean-square error in a change, were: density 1% low and 5% (45 cases); Young's modulus 18% low and 21% (29 cases); index 1% high and 3% (34 cases); dielectric constant κ 3% low and 37% (76 cases); Tauc gap 13% low and 23% (31 cases, and 1 with no value). Over amorphous materials of all sorts, they were 1% high and 2% for 50 bond lengths, and 1% high and 13% for 53 coordination numbers. No formation energy or thermal conductivity was compared.", "properties": {"density": {"bar": "met", "least_change_taken_as_resolved": "12%"}, "Young's modulus": {"bar": "missed, with an error in a change of 21% (23% among films), against a bar of 11% and 64% for predicting no change", "least_change_taken_as_resolved": "26%"}, "refractive index": {"bar": "missed, with an error in a change of 4.1% among films, against a bar of 3.5% and 19% for predicting no change", "least_change_taken_as_resolved": "7%"}, "dielectric constant κ": {"bar": "missed, with an error in a change of 37% (45% among films), against a bar of 15% and 90% for predicting no change", "least_change_taken_as_resolved": "57%"}, "Tauc gap": {"bar": "missed, with an error in a change of 23%, against a bar of 9% and 39% for predicting no change", "least_change_taken_as_resolved": "26%"}, "mean bond length": {"bar": "missed, with an error in a change of 2.7% among films, against a bar of 2% and 22% for predicting no change", "least_change_taken_as_resolved": "4%"}, "mean coordination number": {"bar": "missed, with an error in a change of 13% (15% among films), against a bar of 10% and 69% for predicting no change", "least_change_taken_as_resolved": "17%"}}}, "atoms_in_the_cell": {"Hf": 29, "O": 64, "Y": 4}, "density_g_per_cm3": 8.998, "mean_coordination": 6.333, "mean_bond_length_angstrom": 2.129, "formation_energy_ev_per_atom": -3.765, "failures": ["It gave no elastic constants. They came out unstable, which this method's noise can cause."], "structure_from_the_learned_potential": {"cubic_cell_side_angstrom": 10.687, "positions_angstrom": {"Hf": [[5.82, 5.346, 7.151], [1.687, 10.632, 2.197], [5.85, 7.123, 9.954], [0.918, 4.516, 6.508], [2.849, 7.984, 0.55], [4.548, 7.381, 3.841], [4.184, 4.457, 4.511], [0.16, 2.55, 9.763], [5.306, 10.188, 0.168], [7.931, 1.533, 8.986], [10.048, 1.064, 6.844], [2.425, 0.227, 9.463], [10.59, 5.346, 0.906], [10.351, 8.552, 10.503], [1.053, 7.855, 7.587], [1.317, 6.944, 3.663], [6.826, 9.615, 4.879], [8.606, 4.664, 8.364], [5.248, 2.925, 10.155], [10.458, 3.3, 3.693], [3.537, 2.745, 7.26], [10.2, 9.513, 4.438], [2.59, 5.159, 9.495], [2.627, 2.914, 1.375], [2.713, 10.365, 5.208], [5.243, 1.729, 2.77], [6.654, 4.84, 2.24], [4.602, 9.035, 7.305], [7.178, 2.622, 5.318]], "O": [[2.651, 3.741, 5.691], [0.885, 1.071, 8.419], [6.643, 8.92, 9.633], [9.207, 1.753, 10.638], [7.598, 4.537, 6.358], [3.325, 0.468, 3.371], [9.95, 7.968, 8.584], [6.203, 1.06, 9.815], [5.152, 7.229, 7.815], [5.293, 6.033, 5.385], [4.189, 1.639, 0.935], [2.571, 9.003, 6.839], [6.978, 3.455, 9.051], [4.429, 4.414, 8.429], [6.32, 3.021, 1.28], [9.584, 4.091, 2.084], [7.875, 5.873, 3.357], [0.196, 7.857, 5.784], [3.177, 10.043, 0.636], [4.932, 5.632, 2.853], [9.57, 2.738, 8.183], [1.935, 6.087, 7.661], [8.326, 9.747, 3.474], [4.991, 8.288, 0.769], [4.505, 9.083, 5.152], [1.046, 8.897, 1.269], [9.102, 0.004, 8.467], [9.504, 6.981, 0.676], [8.678, 2.342, 3.979], [0.231, 5.15, 4.618], [1.338, 3.917, 0.114], [9.956, 5.503, 7.147], [1.208, 2.355, 2.732], [6.312, 9.912, 6.886], [7.82, 1.678, 6.902], [6.05, 3.478, 3.788], [10.662, 2.818, 5.806], [6.231, 8.302, 3.404], [2.896, 6.214, 4.668], [6.305, 0.236, 1.785], [8.97, 10.248, 5.891], [1.74, 3.6, 8.217], [4.168, 9.928, 9.03], [7.73, 7.946, 5.789], [1.501, 9.072, 9.361], [3.689, 1.916, 9.114], [1.487, 1.274, 0.353], [6.809, 6.161, 0.737], [10.519, 0.181, 2.88], [6.224, 0.945, 4.465], [3.826, 4.191, 0.255], [3.04, 7.618, 2.498], [1.582, 9.172, 3.85], [9.973, 7.639, 3.47], [8.931, 9.568, 0.72], [3.836, 6.703, 9.946], [1.318, 5.557, 2.289], [9.813, 4.483, 9.908], [5.185, 3.436, 6.181], [7.24, 6.152, 8.554], [3.559, 0.923, 6.505], [1.355, 6.591, 10.419], [0.771, 0.154, 5.651], [3.708, 3.162, 3.039]], "Y": [[8.085, 7.875, 2.174], [8.581, 0.699, 1.906], [8.973, 6.313, 5.201], [8.076, 8.869, 7.777]]}}, "structure_relaxed_by_dft": {"cubic_cell_side_angstrom": 10.655, "positions_angstrom": {"Hf": [[5.807, 5.338, 7.13], [1.685, 10.6, 2.182], [5.83, 7.1, 9.927], [0.925, 4.508, 6.481], [2.83, 7.963, 0.522], [4.534, 7.351, 3.802], [4.179, 4.449, 4.497], [0.175, 2.543, 9.726], [5.288, 10.158, 0.189], [7.916, 1.516, 8.969], [10.019, 1.057, 6.821], [2.422, 0.223, 9.425], [10.545, 5.327, 0.899], [10.303, 8.548, 10.467], [1.046, 7.823, 7.565], [1.307, 6.931, 3.643], [6.791, 9.591, 4.863], [8.588, 4.639, 8.328], [5.24, 2.912, 10.127], [10.418, 3.296, 3.682], [3.529, 2.732, 7.24], [10.166, 9.497, 4.415], [2.582, 5.141, 9.462], [2.623, 2.918, 1.371], [2.709, 10.331, 5.19], [5.22, 1.723, 2.774], [6.678, 4.81, 2.234], [4.586, 9.022, 7.282], [7.145, 2.613, 5.318]], "O": [[2.647, 3.717, 5.672], [0.888, 1.057, 8.373], [6.639, 8.895, 9.635], [9.184, 1.758, 10.606], [7.585, 4.516, 6.332], [3.33, 0.478, 3.361], [9.916, 7.942, 8.551], [6.189, 1.047, 9.804], [5.156, 7.221, 7.793], [5.276, 6.024, 5.365], [4.178, 1.631, 0.936], [2.551, 8.983, 6.83], [6.951, 3.439, 9.01], [4.41, 4.399, 8.397], [6.316, 2.993, 1.278], [9.502, 4.076, 2.075], [7.857, 5.881, 3.358], [0.211, 7.827, 5.749], [3.164, 10.021, 0.637], [4.939, 5.612, 2.835], [9.541, 2.723, 8.156], [1.942, 6.061, 7.63], [8.296, 9.739, 3.472], [4.963, 8.249, 0.779], [4.486, 9.047, 5.139], [1.03, 8.87, 1.262], [9.091, 10.64, 8.462], [9.47, 6.971, 0.673], [8.645, 2.324, 3.973], [0.23, 5.137, 4.602], [1.334, 3.912, 0.111], [9.94, 5.5, 7.133], [1.197, 2.356, 2.722], [6.293, 9.906, 6.872], [7.817, 1.66, 6.884], [6.038, 3.475, 3.78], [10.622, 2.817, 5.784], [6.208, 8.293, 3.379], [2.885, 6.191, 4.648], [6.281, 0.224, 1.806], [8.948, 10.196, 5.892], [1.721, 3.573, 8.193], [4.163, 9.888, 9.018], [7.683, 7.921, 5.767], [1.509, 9.022, 9.345], [3.678, 1.906, 9.097], [1.483, 1.275, 0.34], [6.792, 6.126, 0.732], [10.484, 0.193, 2.857], [6.186, 0.948, 4.473], [3.825, 4.184, 0.254], [3.008, 7.589, 2.475], [1.585, 9.156, 3.832], [9.948, 7.631, 3.444], [8.895, 9.566, 0.724], [3.821, 6.686, 9.897], [1.306, 5.501, 2.289], [9.79, 4.465, 9.874], [5.176, 3.421, 6.163], [7.224, 6.131, 8.534], [3.562, 0.892, 6.52], [1.346, 6.558, 10.393], [0.774, 0.17, 5.615], [3.698, 3.163, 3.031]], "Y": [[8.05, 7.871, 2.162], [8.542, 0.739, 1.91], [8.946, 6.302, 5.192], [8.037, 8.835, 7.761]]}}, "run_times": ["melt and quench on the learned potential PET-MAD-S 1.6 (with VASP's single points, to correct its pressure), 2 runs (97 to 102 atoms): 10,647 to 11,599 s each on 4 vCPUs (AMD EPYC).", "r²SCAN+rVV10 relaxation in VASP, 6 runs (97 to 102 atoms): 313 to 555 s each on 16 vCPUs (AMD EPYC, Intel Xeon).", "r²SCAN response to a field in VASP, 4 runs (97 to 102 atoms): 929 to 1,906 s each on 16 vCPUs (AMD EPYC, Intel Xeon).", "r²SCAN+rVV10 force constants in VASP, 4 runs (97 to 102 atoms): 666 to 881 s each on 16 vCPUs (AMD EPYC).", "r²SCAN+rVV10 elastic constants in VASP, 5 runs (97 to 102 atoms): 774 to 1,457 s each on 16 vCPUs (AMD EPYC, Intel Xeon).", "HSE06 levels in VASP, 4 runs (97 to 102 atoms): 176 to 329 s each on 16 vCPUs (AMD EPYC, Intel Xeon).", "r²SCAN optical spectrum in VASP, 4 runs (97 to 102 atoms): 344 to 603 s each on 16 vCPUs (AMD EPYC, Intel Xeon).", "melt and quench on the learned potential PET-MAD-S 1.6, 4 runs (97 to 102 atoms): 3,846 to 8,044 s each on 4 vCPUs (AMD EPYC, Intel Xeon).", "r²SCAN+rVV10 elastic constants in VASP, with no result: 937 s on 16 vCPUs (AMD EPYC)."]}